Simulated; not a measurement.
{"series": "on bare Ti(0001): MCl₅ dissociates at its bond to Cl", "what_changes": "the central atom M", "about": "These values are gathered from the members' own records, and the series may have further members that aren't given here. A pair of members is compared in the methods that have both. The methods disagree on it if two put it in opposite orders, each by more than any stated margin, and it's otherwise too close to tell if one is within that margin. Signs are counted likewise. A percentage is null where the mean size is within the margin. Agreement between methods doesn't show that they're right.", "quantities": [{"quantity": "the adsorption energy, in eV", "methods_and_checks": ["Plane-wave PAW DFT on slabs in the DFT code, with no zero-point terms. A learned potential proposed the structures, r²SCAN+rVV10 converged them, and any other method is a single point on those. This sort of step missed our check against measurements. Against 10 barriers from the gas to the dissociation of H₂, CH₄ and NH₃ on elemental metals, derived from experiments, r²SCAN+rVV10 was off by 0.34 eV on average (55% of their mean size), and too low in 9. Of 24 differences over 0.3 eV between those cases, r²SCAN+rVV10 had the right sign in 24, and was off by 0.26 eV (35%) on average. Most of the references are for a rigid face, where ours relaxes. That of H₂ on Ru is on the way in from the gas, where ours is a later saddle. No precursor was checked. The methods' agreement is therefore also counted without them."], "members": [{"member": "Mo", "note": "Its own record lists a doubt. The program warned of one of its states in rev-vdW-DF2.", "r²SCAN+rVV10": -8.86, "rev-vdW-DF2": -8.93, "RPBE": -6.52}, {"member": "W", "note": "Its own record lists a doubt. The program warned of one of its states in rev-vdW-DF2.", "r²SCAN+rVV10": -8.02, "rev-vdW-DF2": -8.14, "RPBE": -5.72}], "agreement": {"margin": 0.03, "all methods but RPBE": {"on_each_member's_sign": {"agree": 2, "disagree": 0}, "on_each_pair's_order": {"agree": 1, "disagree": 0}}, "all methods": {"on_each_member's_sign": {"agree": 2, "disagree": 0}, "on_each_pair's_order": {"agree": 1, "disagree": 0}}, "rev-vdW-DF2 against r²SCAN+rVV10": {"on_each_member's_sign": {"agree": 2, "disagree": 0}, "on_each_pair's_order": {"agree": 1, "disagree": 0}, "mean_difference": -0.095, "mean_absolute_difference_as_percent_of_the_mean_size": 1.1, "mean_absolute_difference_in_changes_between_members_as_percent_of_their_mean_size": 6.0}, "RPBE against r²SCAN+rVV10": {"on_each_member's_sign": {"agree": 2, "disagree": 0}, "on_each_pair's_order": {"agree": 1, "disagree": 0}, "mean_difference": 2.32, "mean_absolute_difference_as_percent_of_the_mean_size": 27.5, "mean_absolute_difference_in_changes_between_members_as_percent_of_their_mean_size": 4.8}}}, {"quantity": "the reaction energy, in eV", "methods_and_checks": ["Plane-wave PAW DFT on slabs in the DFT code, with no zero-point terms. A learned potential proposed the structures, r²SCAN+rVV10 converged them, and any other method is a single point on those. This sort of step missed our check against measurements. Against 10 barriers from the gas to the dissociation of H₂, CH₄ and NH₃ on elemental metals, derived from experiments, r²SCAN+rVV10 was off by 0.34 eV on average (55% of their mean size), and too low in 9. Of 24 differences over 0.3 eV between those cases, r²SCAN+rVV10 had the right sign in 24, and was off by 0.26 eV (35%) on average. Most of the references are for a rigid face, where ours relaxes. That of H₂ on Ru is on the way in from the gas, where ours is a later saddle. No precursor was checked. The methods' agreement is therefore also counted without them."], "members": [{"member": "Mo", "note": "Its own record lists a doubt. The program warned of one of its states in rev-vdW-DF2.", "r²SCAN+rVV10": -10.76, "rev-vdW-DF2": -10.77, "RPBE": -8.12}, {"member": "W", "note": "Its own record lists a doubt. The program warned of one of its states in rev-vdW-DF2.", "r²SCAN+rVV10": -9.74, "rev-vdW-DF2": -9.74, "RPBE": -7.29}], "agreement": {"margin": 0.03, "all methods but RPBE": {"on_each_member's_sign": {"agree": 2, "disagree": 0}, "on_each_pair's_order": {"agree": 1, "disagree": 0}}, "all methods": {"on_each_member's_sign": {"agree": 2, "disagree": 0}, "on_each_pair's_order": {"agree": 1, "disagree": 0}}, "rev-vdW-DF2 against r²SCAN+rVV10": {"on_each_member's_sign": {"agree": 2, "disagree": 0}, "on_each_pair's_order": {"agree": 1, "disagree": 0}, "mean_difference": -0.005, "mean_absolute_difference_as_percent_of_the_mean_size": 0.0, "mean_absolute_difference_in_changes_between_members_as_percent_of_their_mean_size": 1.0}, "RPBE against r²SCAN+rVV10": {"on_each_member's_sign": {"agree": 2, "disagree": 0}, "on_each_pair's_order": {"agree": 1, "disagree": 0}, "mean_difference": 2.55, "mean_absolute_difference_as_percent_of_the_mean_size": 24.8, "mean_absolute_difference_in_changes_between_members_as_percent_of_their_mean_size": 18.6}}}]}